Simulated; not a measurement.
{"formula": "LaYMg6", "space_group": "P-6m2", "property": "orbital make-up of the electronic states", "method": {"name": "r²SCAN, with Löwdin's projections of the states", "program": "our DFT code", "known_error": "In our tests on 61 crystals, our DFT code and VASP agreed within 0.05 eV on a centre and 1 point on a share nine times in ten, but another choice of orbitals often changes a share by 10 to 60% of itself, and typically moves a centre by 0.1 eV, or by 0.3 for an early metal's d and 0.7 for a metal's p."}, "notes": ["Our DFT code projects the states on free atoms' orbitals, made orthogonal by Löwdin's method, and our own script averages over energy, so counts and shares are approximate.", "A shell's centre is the mean energy of the middle 80% of its filled states, over all its element's atoms, and its marks are the means around their 10% and 90% points. Its count includes its share of the bonds, so a formally empty shell has one too.", "Energies are from the Fermi level, and states are counted down to −12 eV, or −17 for La 5d and Y 4d. A shell may have gaps between its marks, so its centre is a mean and needn't be a level. Weight in a distant band can pull a mark far out, and the centre too.", "Densities of states are of both spins, and are converged to about 5%, except beside narrow peaks and in dips. Those at the Fermi level are averaged over about 0.1 eV, so beside a steep edge they take in its tail.", "The rest of the states lies in shells that aren't named, such as most elements' outer s, or in no orbital, as between the atoms. Most metals' empty p shells aren't projected on, so their neighbours' counts and shares take in part of that weight.", "The d shells of La and Y are wide enough to take in part of the neighbours' states, so their weight in the filled states and at the Fermi level can be too high.", "The f shell of La is empty in the free atom, so its count is mixed in from other states, and its weight in the filled states and at the Fermi level depends much on the projection."], "caution": "The crystal's structure or ground state is in some doubt; see the notes after the results.", "structure": {"cell": {"a": 6.81, "c": 5.227}, "sites": [["La", "1a", 0, 0, 0], ["Y", "1d", "1/3", "2/3", 0.5], ["Mg", "3j", 0.5042, 0.4958, 0], ["Mg", "3k", 0.8253, 0.1747, 0.5]], "relaxed_in": "r²SCAN", "starting_structure": "a calculated one from the Materials Project"}, "values": {"filled_shells": {"La 5d": {"electrons_per_atom": 3.4, "centre_eV": -1.09, "lower_mark_eV": -2.8, "upper_mark_eV": -0.1}, "La 4f": {"electrons_per_atom": 0.1, "centre_eV": -0.67, "lower_mark_eV": -1.9, "upper_mark_eV": -0.1}, "Y 4d": {"electrons_per_atom": 2.8, "centre_eV": -0.97, "lower_mark_eV": -2.6, "upper_mark_eV": -0.1}}, "states_at_the_fermi_level_per_eV_per_atom": 0.85, "mean_states_per_eV_per_atom_in_ranges_from_the_fermi_level": {"−1.5 to 0 eV": 0.66, "−0.3 to 0 eV": 0.93, "0 to 0.3 eV": 0.6, "0 to 1.5 eV": 0.55}, "shares_at_the_fermi_level_percent": {"La 5d": 34, "Y 4d": 29, "La 4f": 1, "the rest": 35}, "states_at_the_fermi_level_per_eV_per_atom_of_its_element": {"La 5d": 2.31, "La 4f": 0.079, "Y 4d": 2.0}}, "ground_state": {"method": "r²SCAN", "program": "our DFT code", "energy_above_hull_meV_per_atom": 40, "magnetic_order": "none"}, "notes_on_the_results": {"notes": ["Within 1.5 eV of the Fermi level the density of states, per eV and atom and averaged over about 0.1 eV, is highest (0.97) at −0.10 eV. It stays above half of that from −1.28 to +0.53 eV. Within 1.5 eV of the Fermi level it is lowest (0.38) at −1.40 eV.", "The remaining notes are on the crystal's structure and ground state.", "The crystal's relaxation began in space group Amm2 with 8 atoms in the primitive cell, and ended within 0.03 Å of the higher symmetry of space group P-6m2.", "Another structure of this formula, one from the Materials Project in space group R-3m, lies 36 meV per atom below the crystal."]}, "run_times": {"this_property": ["Our DFT code, r²SCAN single point with density of states (8 atoms, 252 k-points, 1,573-point k-mesh for the density of states): 49 s on 16 vCPUs (Intel Xeon)."]}}